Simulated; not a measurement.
{"formula": "Sr2FeF6", "space_group": "P2_1/c", "property": "lattice thermal conductivity", "of": {"temperature_K": 600}, "method": {"name": "the phonons' Boltzmann equation with three-phonon, four-phonon and isotope scattering but none by spins, and wave-like tunnelling between branches, on forces from r²SCAN+U", "program": "The DFT code, phono3py 4.13 and FourPhonon 1.3, with our own scripts for the force constants", "known_error": "In our tests near 300 K, some in PBEsol, crystals that were too anharmonic for this method or had imaginary modes came out at 0.3 to 4 times the measured value."}, "notes": ["The crystal is taken as perfectly ordered, and any mixing of its elements on one kind of site, as in a solid solution, would usually lower the conductivity, and greatly if their masses differ widely.", "The forces are those of the ferromagnetic state that was calculated, at 0 K. Heat that the spins carry is left out, and so is their scattering of phonons. That scattering would lower the lattice's part, above all where the spins are disordered. In our test at 300 K, MnF₂, MnO and MnTe, and NiO and Fe₂O₃ with a U, came out at 0.7 to 1.4 times their measured conductivities, but Cr₂O₃ at 3.4 times.", "An element's sites are numbered in the order in which the structure lists them.", "Wavevectors q are in the reciprocal axes of the conventional cell.", "The remaining notes are on the crystal's structure and ground state.", "In our tests on five chlorides and bromides, the gap in r²SCAN with a U was up to 1.5 eV too narrow. We have tested no fluoride, whose gap may be several eV too narrow.", "r²SCAN+U can choose the wrong magnetic order, or give one to a crystal that really has none."], "caution": "Some of these results are doubtful; see the notes after them.", "structure": {"cell": {"a": 5.436, "b": 6.588, "c": 9.025, "beta": 123.25}, "sites": [["Sr", "4e", 0.2843, 0.1063, 0.7405], ["Fe", "2a", 0, 0, 0], ["F", "4e", 0.1201, 0.0453, 0.2475], ["F", "4e", 0.2008, 0.7077, 0.0641], ["F", "4e", 0.3727, 0.1516, 0.0519]], "relaxed_in": "r²SCAN+U (U = 2.5 eV on Fe)", "starting_structure": "a calculated one from the Alexandria database"}, "values": {"conductivity_W_per_m_K": null}, "ground_state": {"method": "r²SCAN+U", "program": "dft", "energy_above_hull_meV_per_atom": 66, "magnetic_order": "ferromagnetic", "kind_of_order_is_decided_in_this_method": false}, "notes_on_the_results": {"notes": ["The conductivity isn't settled, since in displacements as large as thermal motion's at 600 K the cubic forces are 34.8% of the harmonic ones, and we trust force constants of the lattice at rest only up to 30%. The fitted force constants give no imaginary phonon.", "Its phonons' widths are on average 11.5% of their frequencies, where we trust this perturbation theory only up to 8%. The solution itself came to 1.04 W/(m K), as a mean over directions. That and the figures below may be far off, and count as no values. In our tests, crystals that were too anharmonic mostly came out at 0.4 to 0.9 times their measured conductivities, but CuI at 4 times. The force constants were fitted to the forces in 78 randomly displaced supercells, with Born charges found by perturbation theory with PBEsol+U, on the crystal as relaxed in that, with a U of 3.5 eV on Fe.", "By direction, the solution came to 0.91 W/(m K) along a, 1.20 along b and 1.03 along c.", "The heat capacity is 2.68 MJ/(m³ K). In displacements as large as classical thermal motion's, the cubic forces are 35% of the harmonic ones. The strongest bonds set that figure, which says little of a loosely held atom. Over all the modes, most of which carry little heat, the phonons' widths are on average 11.5% of their frequencies. Four-phonon collisions make 14% of the scattering of those that carry the heat.", "Half of the heat is carried by phonons below 44 cm⁻¹, and nine tenths below 168, in a spectrum that reaches 492. Half is carried by free paths of over 5.1 nm, in modes that hold 0.76% of the heat capacity. Half is carried by phonons that are faster than 2.1 km/s, and half by those that live longer than 2.0 ps. These medians follow whichever modes still carry the heat, so more scattering can raise them.", "By frequency, in steps of 50 cm⁻¹ from zero, the shares of the heat are 56, 27, 6, 2, 2, 2 and 2%, with 3% above 350. By branch, counted from the lowest at each wavevector, the first 6 carry 26, 21, 24, 4, 3 and 2%, and the other 48 together 19%.", "These are the 8 modes with the largest shares of the heat on this mesh of 405 wavevectors, each with its number of equivalent wavevectors, its frequency, speed and lifetime, and their joint share: branch 3 at q = (0, 1/9, 0), ×2, 27 cm⁻¹, 4.7 km/s, 14 ps, 5.5%; branch 3 at q = (1/9, 1/9, −1/5), ×4, 42 cm⁻¹, 4.2 km/s, 3.3 ps, 2.5%; branch 1 at q = (1/9, 0, 0), ×2, 16 cm⁻¹, 2.1 km/s, 21 ps, 2.5%; branch 1 at q = (0, 1/9, 0), ×2, 14 cm⁻¹, 2.6 km/s, 16 ps, 1.8%; branch 3 at q = (1/9, 1/9, 0), ×4, 44 cm⁻¹, 4.3 km/s, 2.1 ps, 1.7%; branch 3 at q = (0, 1/9, 1/5), ×4, 48 cm⁻¹, 4.3 km/s, 2.1 ps, 1.7%; branch 3 at q = (1/9, 0, −1/5), ×2, 29 cm⁻¹, 3.5 km/s, 5.2 ps, 1.7%; branch 2 at q = (0, 1/9, 0), ×2, 15 cm⁻¹, 2.7 km/s, 13 ps, 1.7%. The modes nearest Γ also stand for the longer waves that the mesh misses, so their shares, and those of the lowest frequencies, depend on the mesh.", "It would be 10% higher without four-phonon scattering, the same with one isotope of each element, and the same by relaxation times, which treat every collision as resisting the flow. Tunnelling between modes gives 46% of it, or 0.48 W/(m K), which is left out of the shares of the heat above. Our own correction for the longest sound waves, which phono3py's mesh samples poorly, gives 7% of the conductivity. In grains of 100 nm, whose walls scatter every phonon, it is 0.99 W/(m K), or 95% as much. That includes 0.48 W/(m K) of tunnelling, which was calculated again with the walls' scattering added to the modes' widths. Of the heat in those grains, tunnelling aside, half is carried below 47 cm⁻¹ and nine tenths below 190, and the lowest three branches carry 68%. With tunnelling, the conductivity within such a grain is 0.86 W/(m K) along a, 1.11 along b and 0.97 along c. Tunnelling isn't calculated again for the mean values without four-phonon scattering and with one isotope of each element, but is held at 0.48 W/(m K).", "By the fitted force constants, the lowest optical mode at Γ is 86 cm⁻¹, with 68% of its kinetic energy on Sr, 17% on Fe and 15% on F; and the lowest mode of the waves that double the cell, at q = (1/2, 0, 0), is 39 cm⁻¹, with 56% of its kinetic energy on Sr, 25% on F (16% on F1) and 19% on Fe. Under 40 cm⁻¹ the fit can be off by tens of cm⁻¹, and can hide a weak instability. A mode can be low because its atoms are heavy, so these shares needn't show which atom is held most loosely.", "At 600 K its phonons are strongly damped. Heat then also shifts their frequencies, which is left out, and can change the value by a third or more.", "A separate calculation of its harmonic spectrum, by frozen waves, found no imaginary mode at its own wavevectors.", "The remaining notes are on the crystal's structure and ground state.", "The magnetic order is undecided, since the lowest states are too close to rank with confidence."]}, "run_times": {"this_property": ["Drawing of randomly displaced supercells: 2 s on 4 vCPUs (AMD EPYC).", "r²SCAN+U single point, 82 runs (spin-polarised): from 16 s (54 atoms, 2×2×2 k-mesh) to 2.8 min (90 atoms, 4 k-points) on 16 vCPUs, summing to 84 min.", "PBEsol+U single point, 4 runs (18 atoms, spin-polarised): from 14 s (24 k-points, light settings) to 20 s (36 k-points) on 4 vCPUs (Intel Xeon), summing to 72 s.", "PBEsol+U single point (18 atoms, 144 k-points, spin-polarised): 22 s on 16 vCPUs (Intel Xeon).", "PBEsol+U search for the lowest filling of the orbitals, 2 runs (18 atoms, 12 k-points, spin-polarised, light settings): 19 to 34 s each on 4 vCPUs (Intel Xeon).", "PBEsol+U relaxation (18 atoms, 36 k-points, spin-polarised, 6 steps): 19 s on 16 vCPUs (Intel Xeon).", "PBEsol+U single point with band energies, 2 runs (18 atoms, 144 k-points, spin-polarised): 25 s (bands at 46 k-points) and 38 s (bands at 89 k-points) on 16 vCPUs (Intel Xeon).", "PBEsol+U DFPT permittivity and Born charges with their ground state (18 atoms, 36 k-points, further k-points of its own for the field's response, spin-polarised): 59 s on 16 vCPUs (Intel Xeon).", "phono3py and FourPhonon, phonon Boltzmann transport with three-phonon scattering and randomly sampled four-phonon processes, after a fit of force constants to given forces (18 atoms, 405 three-phonon q-points): 6.2 min on 16 vCPUs (Intel Xeon).", "Together these used 25 vCPU-hours."]}}